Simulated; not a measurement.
{"formula": "CuMgZn2S4", "space_group": "I-42m", "property": "orbital make-up of the electronic states", "method": {"name": "r²SCAN, with Löwdin's projections of the states", "program": "our DFT code", "known_error": "In our tests on 61 crystals, our DFT code and VASP agreed within 0.05 eV on a centre and 1 point on a share nine times in ten, but another choice of orbitals often changes a share by 10 to 60% of itself, and typically moves a centre by 0.1 eV, or by 0.3 for an early metal's d and 0.7 for a metal's p."}, "notes": ["Our DFT code projects the states on free atoms' orbitals, made orthogonal by Löwdin's method, and our own script averages over energy, so counts and shares are approximate.", "A shell's centre is the mean energy of the middle 80% of its filled states, over all its element's atoms, and its marks are the means around their 10% and 90% points. Its count includes its share of the bonds, so a formally empty shell has one too.", "In our tests against measurement (in arXiv:1505.05245 and arXiv:2007.11150), r²SCAN put the d states of Zn and Cd 1.6 to 3.2 eV too high.", "Energies are from the Fermi level, and states are counted down to −12 eV, or −17 for Zn 3d and S 3p. A shell may have gaps between its marks, so its centre is a mean and needn't be a level. Weight in a distant band can pull a mark far out, and the centre too.", "Densities of states are of both spins, and are converged to about 5%, except beside narrow peaks and in dips. Those at the Fermi level are averaged over about 0.1 eV, so beside a steep edge they take in its tail.", "The rest of the states lies in shells that aren't named, such as most elements' outer s, or in no orbital, as between the atoms. Most metals' empty p shells aren't projected on, so their neighbours' counts and shares take in part of that weight."], "caution": "The crystal's structure or ground state is in some doubt; see the notes after the results.", "structure": {"cell": {"a": 5.368, "c": 11.012}, "sites": [["Cu", "2a", 0, 0, 0], ["Mg", "2b", 0, 0, 0.5], ["Zn", "4d", 0, 0.5, 0.25], ["S", "8i", 0.2375, 0.2375, 0.1276]], "relaxed_in": "r²SCAN", "starting_structure": "a calculated one from the Alexandria database"}, "values": {"filled_shells": {"Cu 3d": {"electrons_per_atom": 9.5, "centre_eV": -2.08, "lower_mark_eV": -3.5, "upper_mark_eV": -0.5}, "Zn 3d": {"electrons_per_atom": 10.0, "centre_eV": -6.31, "lower_mark_eV": -6.5, "upper_mark_eV": -5.5}, "S 3p": {"electrons_per_atom": 5.2, "centre_eV": -2.71, "lower_mark_eV": -5.2, "upper_mark_eV": -0.7}}, "states_at_the_fermi_level_per_eV_per_atom": 0.64, "mean_states_per_eV_per_atom_in_ranges_from_the_fermi_level": {"−1.5 to 0 eV": 0.76, "−0.3 to 0 eV": 0.69, "0 to 0.3 eV": 0.38, "0 to 1.5 eV": 0.084}, "shares_at_the_fermi_level_percent": {"S 3p": 60, "Cu 3d": 34, "Zn 3d": 2, "the rest": 4}, "states_at_the_fermi_level_per_eV_per_atom_of_its_element": {"Cu 3d": 1.74, "Zn 3d": 0.049, "S 3p": 0.76}}, "ground_state": {"method": "r²SCAN", "program": "our DFT code", "energy_above_hull_meV_per_atom": 91, "magnetic_order": "ferromagnetic", "kind_of_order_is_decided_in_this_method": false}, "notes_on_the_results": {"notes": ["Within 1.5 eV of the Fermi level the density of states, per eV and atom and averaged over about 0.1 eV, is highest (1.14) at −1.35 eV. Within 1.5 eV of the Fermi level it is lowest (0.000) at the upper end of that range.", "The remaining notes are on the crystal's structure and ground state.", "The magnetic order is undecided, since the lowest states are too close to rank with confidence. DFT often gives a metal weak moments that the real one lacks, so this one's may not be real."]}, "run_times": {"this_property": ["Our DFT code, r²SCAN single point with density of states (8 atoms, 8×8×8 k-mesh, 14×14×14 k-mesh for the density of states, spin-polarised): 51 s on 16 vCPUs (AMD EPYC)."]}}